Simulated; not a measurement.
{"formula": "Zr2N", "space_group": "P4_2/mnm", "property": "optical response and colour of a metal", "method": {"name": "r²SCAN", "program": "dft", "known_error": "In our tests on 21 metals, its reflectance near 633 nm missed the measured one by 4 percentage points in the median, but by 19 to 28 in copper, TiN and AuAl₂, and in an earlier test by 38 in VN."}, "notes": ["The spectrum is that of independent particles, without local fields or spin–orbit coupling. The free electrons' damping isn't calculated, but taken as 0.1 eV. The transitions between bands are smeared by 0.1 eV, and their lifetimes, which would smooth peaks and dips, are left out.", "A reflectance is a flat surface's at normal incidence, and the colour is that of its mirror reflection in daylight. They and ε are means over polarisations. The film is free-standing and has that mean ε, and the sunlight is AM1.5G. The sphere is far smaller than the wavelength, and a value for a range is a mean over photon energy.", "The lowest plasmon is taken as the first energy at which ε₁ rises through zero with an ε₂ under 2, or under 5 if that zero is sharp. The strongest peak of energy loss can lie far higher. Over 8 eV ε₁ often grazes zero, so the plasmon can be many eV wide, and another zero could have counted. Its energy hasn't been tested against measurement."], "structure": {"cell": {"a": 5.415, "c": 3.302}, "sites": [["Zr", "4f", 0.2964, 0.2964, 0], ["N", "2a", 0, 0, 0]], "relaxed_in": "r²SCAN", "starting_structure": "a guess, made by putting other elements into another crystal's structure, and relaxing or resizing it with learned potentials"}, "values": {"unscreened_plasma_energy_of_free_electrons_eV": 3.98, "least_unscreened_plasma_energy_over_polarisations_eV": 3.17, "polarisation_of_plasmon_and_onset": "along c", "lowest_plasmon_eV": 14.59, "interband_onset_eV": null, "reflectance_percent": {"450 nm": 41, "550 nm": 43, "633 nm": 44, "650 nm": 45}, "permittivity_at_633_nm": {"ε1": 2.6, "ε2": 14}, "interband_ε2": {"0.5 eV": 23, "0.75 eV": 27, "1 eV": 26, "1.25 eV": 21, "1.5 eV": 16, "2 eV": 13, "3 eV": 13, "5 eV": 7.8}, "colour_CIELAB": {"L*": 72, "a*": -1, "b*": 2, "C*": 2}, "sunlight_absorbed_by_an_opaque_piece_percent": 49, "daylight_through_a_10_nm_film_percent": 32, "width_of_hyperbolic_range_eV": 0.0, "absorption_of_a_small_sphere_in_water_um2_per_um3": {"400 to 700 nm": 16, "700 to 1350 nm": 7.7}, "mean_interband_ε2_from_800_to_2500_nm": 23}, "ground_state": {"method": "r²SCAN", "program": "dft", "energy_above_hull_meV_per_atom": 0, "magnetic_order": "none"}, "notes_on_the_results": {"notes": ["The free electrons' plasma energy is 3.98 eV (3.2 across c and 5.2 along c). The plasmon is given for light polarised along c, where the crystal conducts best. That polarisation's ε₁ first rises through zero at 1.70 eV, but with an ε₂ of 9.4 that is too damped to count as a plasmon. The lowest zero that is sharp, or has little loss, is the plasmon at 14.59 eV.", "Up to 8 eV, the mean ε₂ of the transitions between bands has local peaks of 27 at 0.8 eV and 11 at 6.0 eV. For light polarised along c, the ε₂ of the transitions between bands is already over 1 at 0.3 eV, the lowest energy that is looked at, so no onset is given. A clear window, in which it stays under 1 just above the plasmon, is looked for only where the plasmon lies under 5 eV.", "At 633 nm, depending on the polarisation, it reflects 48% across c and 38% along c, a contrast of 10 points.", "The absorption of a small sphere of it in water has no strong, clear peak between 0.5 and 5 eV, but rises to 41 μm² per μm³ by 5 eV. The sphere's plasmon needs ε₁ near −3.5 and a small ε₂.", "From 0.53 eV to 1.69 eV, ε₁ is negative for one polarisation and positive for another, and that is the widest of several such stretches. But to count as hyperbolic it has to be larger in size than ε₂ in both, and no such range is 0.05 eV wide. Within that stretch it comes nearest at 0.75 eV, where ε is 9.0 + 34i across c and −32 + 24i along c.", "The remaining notes are on the crystal's structure and ground state.", "The crystal's relaxation began in space group Pnnm with 6 atoms in the primitive cell, and ended within 0.03 Å of the higher symmetry of space group P4_2/mnm."]}, "run_times": {"this_property": ["r²SCAN single point with independent-particle optics (6 atoms, 600 k-points, 50 empty bands): 8.7 min on 4 vCPUs (AMD EPYC)."]}}